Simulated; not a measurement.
{"formula": "TaMo3Se2S6", "space_group": "Pmm2", "property": "electric field gradients and quadrupole couplings", "method": {"name": "r²SCAN+rVV10", "program": "dft", "known_error": "In our tests on 74 crystals, 83 quadrupole couplings of various elements lay typically 10% from the measured ones, and within 25% four times in five, though small ones can be far off."}, "notes": ["The gradients are for atoms at rest. Vzz is the tensor's principal value of largest size. A coupling is the size of eQVzz/h, for the isotope's tabulated quadrupole moment Q (Stone, IAEA, INDC(NDS)-0833, 2021). A site's number counts its element's sites in the structure's order.", "Spin–orbit coupling is left out, which can move the gradients at and beside Ta. In our tests it moved some heavy elements' by next to nothing, and Bi's in Bi₂Se₃ by over half."], "values": {"sites": {"Ta": {"Vzz_1e21_V_per_m2": -16.4, "asymmetry": 0.2, "isotope": "181Ta", "quadrupole_coupling_size_MHz": 1260, "highest_NQR_line_MHz": 269}, "Mo1": {"Vzz_1e21_V_per_m2": -7.15, "asymmetry": 0.05, "isotope": "95Mo", "quadrupole_coupling_size_MHz": 3.8, "highest_NQR_line_MHz": 1.14}, "Mo2": {"Vzz_1e21_V_per_m2": -6.92, "asymmetry": 0.23, "isotope": "95Mo", "quadrupole_coupling_size_MHz": 3.68, "highest_NQR_line_MHz": 1.09}, "Mo3": {"Vzz_1e21_V_per_m2": -7.4, "asymmetry": 0.07, "isotope": "95Mo", "quadrupole_coupling_size_MHz": 3.94, "highest_NQR_line_MHz": 1.18}, "Se": {"Vzz_1e21_V_per_m2": -9.4, "asymmetry": 0.02}, "S1": {"Vzz_1e21_V_per_m2": -5.34, "asymmetry": 0.7, "Vzz_axis": "at 61° to its shortest bond (to Mo)", "isotope": "33S", "quadrupole_coupling_size_MHz": 8.97, "highest_NQR_line_MHz": 4.83}, "S2": {"Vzz_1e21_V_per_m2": -5.58, "asymmetry": 0.03, "Vzz_axis": "along b", "isotope": "33S", "quadrupole_coupling_size_MHz": 9.36, "highest_NQR_line_MHz": 4.68}, "S3": {"Vzz_1e21_V_per_m2": 4.11, "asymmetry": 0.6, "Vzz_axis": "at 25° to its shortest bond (to Mo)", "isotope": "33S", "quadrupole_coupling_size_MHz": 6.9, "highest_NQR_line_MHz": 3.65}}}, "structure": {"cell": {"a": 3.251, "b": 12.457, "c": 5.629}, "sites": [["Ta", "1a", 0, 0, 0], ["Mo", "1b", 0, 0.5, 0.3292], ["Mo", "1c", 0.5, 0, 0.5049], ["Mo", "1d", 0.5, 0.5, 0.8414], ["Se", "2h", 0.5, 0.3664, 0.5026], ["S", "2g", 0, 0.1231, 0.3398], ["S", "2g", 0, 0.3767, 0.0016], ["S", "2h", 0.5, 0.1253, 0.8336]], "relaxed_in": "r²SCAN+rVV10", "starting_structure": "a calculated one, made by putting other elements into a structure from the Materials Project or the Crystallography Open Database and relaxing it with the learned potential PET-OMat"}, "ground_state": {"method": "r²SCAN+rVV10", "program": "dft", "energy_above_hull_meV_per_atom": 3, "magnetic_order": "none"}, "notes_on_the_results": {"notes": ["By Löwdin's projections, S1's p orbital along the axis of Vzz holds 1.56 electrons, and the two across it 1.41 each on average; S2's p orbital along the axis of Vzz holds 1.55 electrons, and the two across it 1.39 each on average; S3's p orbital along the axis of Vzz holds 1.41 electrons, and the two across it 1.50 each on average. These counts move charge from anions to cations, so they compare only between sites with like neighbours, and to about 0.03 electron. In our tests an imbalance of under 0.2 electron followed the gradient poorly.", "At Ta, Mo1, Mo2, Mo3 and Se, a coarser mesh of k-points may change the gradient by up to a quarter, or by 0.04 × 10²¹ V/m² where it is small.", "The remaining notes are on the crystal's structure and ground state.", "The ground state's Fermi level lies about 0.9 eV below a gap of about 0.4 eV, with 1 hole between them for every 12 atoms."]}, "run_times": {"this_property": ["r²SCAN+rVV10 single point with electric field gradients, 2 runs (12 atoms): 22 s (396 k-points) and 26 s (840 k-points) on 16 vCPUs (AMD EPYC).", "r²SCAN+rVV10 single point (12 atoms, 396 k-points): 22 s on 16 vCPUs (AMD EPYC).", "Together these used 19 vCPU-minutes."]}}